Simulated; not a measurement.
{"material": "LuAg4", "space_group": "I4/m (87)", "method": "Plane-wave PAW DFT in our DFT code, on a perfect, fully ordered crystal, which may really be disordered, or stable only at another pressure or temperature. The main method, r²SCAN, relaxed it at 0 K within its space group, and searched its primitive cell for a lower electronic or magnetic state. Its Fermi surface is in r²SCAN, PBEsol, LAK (the meta-GGA of Lebeda, Aschebrock and Kümmel), HSE06 and r²SCAN with spin–orbit coupling, all from that structure and any moments, with no further search. Spin–orbit coupling is left out unless it's named. The interpolated bands were cut into sheets at a row of energies, for a thermal mean at 295 K, and Chambers's formula was summed over the electrons' semiclassical orbits on them, without magnetic breakdown. Except in any section on phonons, the scattering isn't calculated. Every state is assumed to have either the same mean free path λ or the same relaxation time, whose size then cancels from the weak-field Hall coefficient.", "definitions": "The Hall tensor R is that of E = (R B) × J, and is negative for electrons. Its mean is a third of its trace. The Hall density is 1/|eR|, from that mean, and counts the carriers only for a single round pocket. ρλ is the resistivity times an equal path, and its mean is that of the mean conductivity. The Hall mobility is the size of the mean R over the mean resistivity, so in an anisotropic metal it mixes directions. It's left out where the anisotropy is extreme, or puts it above the mobility for every choice of axes. The ballistic conductance is per area of the named plane. x lies along a, y in the plane of a and b, and z at right angles to both.", "tests": "Our tests, as shares of a Hall tensor's largest component (or of 0.5e-10 m³/C, if that is more), for assumed scattering: in the main method, finer meshes and sheets moved about 4,000 metals' tensors at 0 K by a median 0.3%, about one in 100 by over 10%, and the worst by 56%. Our own sum over the triangles stands in for the orbits where the usual sheets failed, where ρλ differs over tenfold between directions, or where the tensors at 0 and 295 K lie very far apart. In PBEsol, VASP with BoltzTraP2 repeated 131 cells of up to 8 atoms within a median 2.5% for equal paths and 5% for equal times, though a tenth were over about 20% off, and the worst 73%. The finer settings moved the mean transverse magnetoresistance at 100 T nm by a median 0.3% of itself and up to 20%, where it's over 0.001%. HSE06's k-mesh is twice as coarse as the others', and neither it nor the phonons' meshes were tested.", "lab_check": "Our Hall coefficients missed their lab check, which was fixed beforehand for equal paths. In 15 nonmagnetic compounds at room temperature, two of them silicides and none an aluminide, the main method's differed from the measured ones by a median 59%, with one sign wrong, and 5 of 14 elements' signs were wrong too. For equal times the compounds' differed by 57%, with no sign wrong. With the phonons' own scattering they differed by 39%, with no sign wrong, in the 14 that gave a value. Most of the measurements are of films or were read off figures, and three doubtful ones were left out. Other studies of three of our worst misses, which we looked for only afterwards, differ from those used by up to tenfold and lie nearer to ours, so these figures may overstate our errors up to twofold.", "doubts": ["Some of these results are doubtful; see the notes after them."], "with_the_phonons'_scattering": "Its phonons weren't calculated, so its stability is unchecked too.", "Hall_coefficient_at_295_K_for_assumed_scattering_1e-10_m3_C": {"r²SCAN": {"equal_mean_free_paths": {"field along a": 3.15, "field along c": 0.163, "mean": 2.15}, "equal_relaxation_times": {"field along a": 1.08, "field along c": -1.09, "mean": 0.359}}, "PBEsol": {"equal_mean_free_paths": {"field along a": 2.99, "field along c": 0.183, "mean": 2.05}, "equal_relaxation_times": {"field along a": 0.61, "field along c": -1.12, "mean": 0.034}}, "LAK": {"equal_mean_free_paths": {"field along a": 3.23, "field along c": 0.427, "mean": 2.29}, "equal_relaxation_times": {"field along a": 1.04, "field along c": -1.15, "mean": 0.309}}, "HSE06": {"equal_mean_free_paths": {"field along a": 3.1, "field along c": 0.137, "mean": 2.11}, "equal_relaxation_times": {"field along a": 1.13, "field along c": -1.19, "mean": 0.358}}, "r²SCAN with spin–orbit coupling": {"equal_mean_free_paths": {"field along a": 3.16, "field along c": 0.165, "mean": 2.16}, "equal_relaxation_times": {"field along a": 1.04, "field along c": -1.13, "mean": 0.32}}}, "its_mean_for_equal_paths": {"sign": "All 5 methods with a value have it positive, though they share that assumption.", "range_across_methods_1e-10_m3_C": 0.24, "as_percent_of_their_mean_size": 11.0}, "from_that_mean": {"r²SCAN": {"sign": "as of holes", "Hall_density_1e22_per_cm3": 2.9, "Hall_density_per_atom": 0.54, "Hall_mobility_for_each_nm_of_path_cm2_V_s": 1.37}, "PBEsol": {"sign": "as of holes", "Hall_density_1e22_per_cm3": 3.04, "Hall_density_per_atom": 0.566, "Hall_mobility_for_each_nm_of_path_cm2_V_s": 1.32}, "LAK": {"sign": "as of holes", "Hall_density_1e22_per_cm3": 2.72, "Hall_density_per_atom": 0.507, "Hall_mobility_for_each_nm_of_path_cm2_V_s": 1.46}, "HSE06": {"sign": "as of holes", "Hall_density_1e22_per_cm3": 2.96, "Hall_density_per_atom": 0.55, "Hall_mobility_for_each_nm_of_path_cm2_V_s": 1.35}, "r²SCAN with spin–orbit coupling": {"sign": "as of holes", "Hall_density_1e22_per_cm3": 2.89, "Hall_density_per_atom": 0.538, "Hall_mobility_for_each_nm_of_path_cm2_V_s": 1.38}}, "by_band_in_r²SCAN_for_equal_paths": {"about": "The bands near the Fermi level, upwards in energy, but for those with next to no part. Two that a screw axis sticks together on a face of the zone count as one.", "bands": [{"percent_of_the_conductivity": 38.4, "part_of_the_mean_Hall_coefficient_1e-10_m3_C": 3.03}, {"percent_of_the_conductivity": 51.2, "part_of_the_mean_Hall_coefficient_1e-10_m3_C": 0.366}, {"percent_of_the_conductivity": 10.4, "part_of_the_mean_Hall_coefficient_1e-10_m3_C": -1.24}]}, "magnetoresistance": {"about": "The rise of the resistivity in a field, in % and to no finer than 0.001, for equal paths. It depends only on the field times the path. A mean is over fields and currents along x, y and z. These values have no lab check.", "transverse_mean": {"r²SCAN": {"100 T nm": 1.1, "1000 T nm": 32.0}, "PBEsol": {"100 T nm": 1.2, "1000 T nm": 33.0}, "LAK": {"100 T nm": 1.1, "1000 T nm": 32.0}, "HSE06": {"100 T nm": 1.1, "1000 T nm": 31.0}, "r²SCAN with spin–orbit coupling": {"100 T nm": 1.1, "1000 T nm": 32.0}}, "longitudinal_mean": {"r²SCAN": {"100 T nm": 0.73, "1000 T nm": 19.0}, "PBEsol": {"100 T nm": 0.8, "1000 T nm": 19.0}, "LAK": {"100 T nm": 0.7, "1000 T nm": 18.0}, "HSE06": {"100 T nm": 0.69, "1000 T nm": 18.0}, "r²SCAN with spin–orbit coupling": {"100 T nm": 0.7, "1000 T nm": 19.0}}, "in_r²SCAN_at_100_T_nm": {"field along x": {"current along x": 0.83, "current along y": 1.2, "current along z": 1.3}, "field along y": {"current along x": 1.2, "current along y": 0.83, "current along z": 1.3}, "field along z": {"current along x": 0.89, "current along y": 0.89, "current along z": 0.53}}}, "Fermi_surface": {"r²SCAN": {"rho_lambda_1e-16_ohm_m2": {"along a": 16.5, "along c": 14.3, "mean": 15.7}, "mean_speed_1e5_m_s": 8.07, "ballistic_conductance_1e15_S_m2": {"(001)": 0.47, "(100)": 0.442, "(110)": 0.462, "(101)": 0.494, "(111)": 0.504}}, "PBEsol": {"rho_lambda_1e-16_ohm_m2": {"along a": 16.5, "along c": 13.9, "mean": 15.5}, "mean_speed_1e5_m_s": 7.79, "ballistic_conductance_1e15_S_m2": {"(001)": 0.481, "(100)": 0.443, "(110)": 0.462, "(101)": 0.502, "(111)": 0.51}}, "LAK": {"rho_lambda_1e-16_ohm_m2": {"along a": 16.4, "along c": 14.5, "mean": 15.7}, "mean_speed_1e5_m_s": 7.96, "ballistic_conductance_1e15_S_m2": {"(001)": 0.467, "(100)": 0.442, "(110)": 0.465, "(101)": 0.491, "(111)": 0.502}}, "HSE06": {"rho_lambda_1e-16_ohm_m2": {"along a": 16.5, "along c": 14.1, "mean": 15.6}, "mean_speed_1e5_m_s": 9.1, "ballistic_conductance_1e15_S_m2": {"(001)": 0.473, "(100)": 0.441, "(110)": 0.462, "(101)": 0.497, "(111)": 0.507}}, "r²SCAN with spin–orbit coupling": {"rho_lambda_1e-16_ohm_m2": {"along a": 16.5, "along c": 14.4, "mean": 15.7}, "mean_speed_1e5_m_s": 8.04, "ballistic_conductance_1e15_S_m2": {"(001)": 0.469, "(100)": 0.442, "(110)": 0.461, "(101)": 0.493, "(111)": 0.503}}}, "at_0_K": {"Hall_coefficient_1e-10_m3_C": {"r²SCAN": {"equal_mean_free_paths": {"field along a": 3.17, "field along c": 0.095, "mean": 2.14}, "equal_relaxation_times": {"field along a": 1.2, "field along c": -1.03, "mean": 0.454}}}, "largest_change_of_a_component_with_finer_meshes_and_sheets_in_r²SCAN": {"equal_mean_free_paths": {"1e-10_m3_C": 0.003, "percent_of_the_largest_component": 0.1}, "equal_relaxation_times": {"1e-10_m3_C": 0.003, "percent_of_the_largest_component": 0.2}}}, "copper_calculated_likewise": {"Hall_coefficient_at_295_K_1e-10_m3_C": {"with_the_phonons'_scattering": {"r²SCAN": -0.399, "PBEsol": -0.389, "RPBE": -0.477}, "equal_mean_free_paths": {"r²SCAN": -0.357, "PBEsol": -0.358, "LAK": -0.35, "HSE06": -0.375}, "equal_relaxation_times": {"r²SCAN": -0.452, "PBEsol": -0.453, "LAK": -0.444, "HSE06": -0.472}}, "transverse_magnetoresistance_at_100_T_nm_percent": {"r²SCAN": 0.027, "PBEsol": 0.027, "LAK": 0.027, "HSE06": 0.028}}, "structure_in_r²SCAN": {"conventional_cell": {"lengths_A": [6.7044, 6.7044, 4.1419], "angles_deg": [90.0, 90.0, 90.0]}, "primitive_vectors_A": [[-3.3522, 3.3522, 2.0709], [3.3522, -3.3522, 2.0709], [3.3522, 3.3522, -2.0709]], "fractional_sites": [["Lu", 0.0, 0.0, 0.0], ["Ag", 0.4025, 0.1963, 0.5989], ["Ag", 0.5975, 0.8037, 0.4011], ["Ag", 0.1963, 0.5975, 0.7938], ["Ag", 0.8037, 0.4025, 0.2062]]}, "notes_on_the_results": {"doubts": ["For a field along at least one axis, the Hall coefficient's sign depends on the scattering."]}, "run_times": ["r²SCAN relaxation of the crystal, with a search for lower electronic states, in our DFT code (5 atoms): 669 s on 32 vCPUs (AMD EPYC 9755).", "r²SCAN Fermi sheets at 295 K, with their orbits in a magnetic field, in our DFT code (5 atoms): 151 s on 16 vCPUs (Intel Xeon).", "r²SCAN Fermi sheets at 0 K, with their orbits in a magnetic field, in our DFT code, 2 runs (5 atoms): 26 to 71 s each on 16 vCPUs (AMD EPYC).", "PBEsol Fermi sheets at 295 K, with their orbits in a magnetic field, in our DFT code (5 atoms): 85 s on 16 vCPUs (AMD EPYC).", "LAK Fermi sheets at 295 K, with their orbits in a magnetic field, in our DFT code (5 atoms): 117 s on 16 vCPUs (Intel Xeon).", "HSE06 Fermi sheets at 295 K, with their orbits in a magnetic field, in our DFT code (5 atoms): 135 s on 16 vCPUs (Intel Xeon).", "r²SCAN with spin–orbit coupling Fermi sheets at 295 K, with their orbits in a magnetic field, in our DFT code (5 atoms): 164 s on 16 vCPUs (AMD EPYC)."]}